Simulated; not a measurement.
{"formula": "MnPd3Au2", "space_group": "Cmmm", "property": "electric field gradients and quadrupole couplings", "method": {"name": "r²SCAN", "program": "our DFT code", "known_error": "These runs use our DFT code's usual PAW data, as the ground state did."}, "notes": ["The gradients are for atoms at rest. Vzz is the tensor's principal value of largest size. A coupling is the size of eQVzz/h, for the isotope's tabulated quadrupole moment Q (Stone, IAEA, INDC(NDS)-0833, 2021). A site's number counts its element's sites in the structure's order.", "Spin–orbit coupling is left out, which can move the gradients at and beside Au. In our tests it moved some heavy elements' by next to nothing, and Bi's in Bi₂Se₃ by over half.", "The gradients are those of the magnetic state, whose order, uneven filling of the orbitals or slight distortion can give a site a gradient or an asymmetry that the structure's symmetry forbids. Where it makes a site's atoms differ, the largest is given. An NQR line leaves out the hyperfine field of that order, which would split it.", "The remaining notes are on the crystal's structure and ground state.", "r²SCAN can give a metal moments that are too large, or that the real one lacks, and can choose the wrong order."], "caution": "Some of these results are doubtful; see the notes after them.", "structure": {"cell": {"a": 4.048, "b": 12.131, "c": 3.848}, "sites": [["Mn", "2a", 0, 0, 0], ["Pd", "2c", 0.5, 0, 0.5], ["Pd", "4j", 0, 0.164, 0.5], ["Au", "4i", 0, 0.3365, 0]], "relaxed_in": "r²SCAN", "starting_structure": "a guess, made by putting other elements into another crystal's structure, and relaxing or resizing it with learned potentials"}, "values": {"sites": {"Mn": {"Vzz_1e21_V_per_m2": 0.54, "asymmetry": 0.3, "isotope": "55Mn", "quadrupole_coupling_size_MHz": 4.34, "highest_NQR_line_MHz": 1.28}, "Pd1": {"Vzz_1e21_V_per_m2": -5.36, "asymmetry": 0.03, "isotope": "105Pd", "quadrupole_coupling_size_MHz": 85.5, "highest_NQR_line_MHz": 25.7}, "Pd2": {"Vzz_1e21_V_per_m2": -2.92, "asymmetry": 0.16, "isotope": "105Pd", "quadrupole_coupling_size_MHz": 46.6, "highest_NQR_line_MHz": 13.9}, "Au": {"Vzz_1e21_V_per_m2": -5.38, "asymmetry": 0.53, "Vzz_axis": "along c", "isotope": "197Au", "quadrupole_coupling_size_MHz": 71.1, "highest_NQR_line_MHz": 37.2}}}, "ground_state": {"method": "r²SCAN", "program": "our DFT code", "energy_above_hull_meV_per_atom": 0, "magnetic_order": "ferromagnetic", "kind_of_order_is_decided_in_this_method": false}, "notes_on_the_results": {"notes": ["By Löwdin's projections in our DFT code, Au's d orbitals hold 9.72 electrons, and dxy + dx²−y² − (dxz + dyz)/2 − dz² is 0.00, with z along the axis of Vzz. These counts move charge from anions to cations, so they compare only between sites with like neighbours, and to about 0.03 electron. A positive imbalance makes Vzz more positive, but uneven p orbitals, which aren't counted, often outweigh it.", "The gradient at Pd1 and Pd2 is what is left of large parts that cancel. In our repeats of gradients over 0.3 × 10²¹ V/m² that passed our other checks, our DFT code's and VASP's sizes differed by over a quarter at 3 of 36 sites of Pd.", "The gradient at Au is less sure than the known error says. Those of linear gold(I) were 11 to 38% too small, and those of square-planar gold(III) up to 1.9 mm/s off, most of all where the measured one is near zero.", "At Mn, Pd1 and Pd2, a coarser mesh of k-points may change the gradient by up to a quarter, or by 0.04 × 10²¹ V/m² where it is small.", "The remaining notes are on the crystal's structure and ground state.", "The magnetic order is undecided, since the lowest states are too close to rank with confidence."]}, "run_times": {"this_property": ["Our DFT code, r²SCAN single point with electric field gradients (6 atoms, 4,200 k-points, spin-polarised): 86 s on 16 vCPUs (Intel Xeon).", "Our DFT code, r²SCAN single point with electric field gradients on a coarser k-mesh as a check (6 atoms, 1,944 k-points, spin-polarised): 3.4 min on 4 vCPUs (Intel Xeon).", "Our DFT code, r²SCAN single point (6 atoms, 864 k-points, spin-polarised): 1.7 min on 4 vCPUs (AMD EPYC).", "Together these used 43 vCPU-minutes."]}}